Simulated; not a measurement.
{"formula": "Zn2NpO2(PO4)2", "space_group": "C2/m", "property": "electric field gradients and quadrupole couplings", "method": {"name": "r²SCAN+U (U = 1 eV on Np)", "program": "dft", "known_error": "In our tests on 74 crystals, none a known magnet or with a U, 83 quadrupole couplings lay typically 10% from the measured ones, but small ones can be far off, and in four salts with nearly degenerate d orbitals Fe's Mössbauer splittings were mostly 1.6 to 3 times too large."}, "notes": ["The gradients are for atoms at rest. Vzz is the tensor's principal value of largest size. A coupling is the size of eQVzz/h, for the isotope's tabulated quadrupole moment Q (Stone, IAEA, INDC(NDS)-0833, 2021). A site's number counts its element's sites in the structure's order.", "Spin–orbit coupling is left out, which can move the gradients at and beside Np. In our tests it moved some heavy elements' by next to nothing, and Bi's in Bi₂Se₃ by over half.", "The gradients are those of the magnetic state, whose order, uneven filling of the orbitals or slight distortion can give a site a gradient or an asymmetry that the structure's symmetry forbids. Where it makes a site's atoms differ, the largest is given. An NQR line leaves out the hyperfine field of that order, which would split it.", "The remaining notes are on the crystal's structure and ground state.", "The ground state's moments on neptunium are the spins alone, without the orbital moments that spin–orbit coupling brings. The real moments on neptunium, and their order, may be quite different, or they may vanish.", "With spin–orbit coupling a gap in r²SCAN+U is usually too narrow, so it needn't be nearer the real one than the gap without.", "r²SCAN+U can choose the wrong magnetic order, or give one to a crystal that really has none."], "caution": "The crystal's structure or ground state is in some doubt; see the notes after the results.", "values": {"sites": {"Zn": {"Vzz_1e21_V_per_m2": 8.06, "asymmetry": 0.17, "Vzz_axis": "at 89° to its shortest bond (to O)", "isotope": "67Zn", "quadrupole_coupling_size_MHz": 23.8, "highest_NQR_line_MHz": 7.09}, "Np": {"Vzz_1e21_V_per_m2": null}, "P": {"Vzz_1e21_V_per_m2": 0.41, "asymmetry": 0.04}, "O1": {"Vzz_1e21_V_per_m2": 4.62, "asymmetry": 0.52, "isotope": "17O", "quadrupole_coupling_size_MHz": 2.86, "highest_NQR_line_MHz": 0.82}, "O2": {"Vzz_1e21_V_per_m2": 9.33, "asymmetry": 0.68, "isotope": "17O", "quadrupole_coupling_size_MHz": 5.78, "highest_NQR_line_MHz": 1.61}, "O3": {"Vzz_1e21_V_per_m2": 9.7, "asymmetry": 0.69, "isotope": "17O", "quadrupole_coupling_size_MHz": 6.01, "highest_NQR_line_MHz": 1.67}, "O4": {"Vzz_1e21_V_per_m2": 9.12, "asymmetry": 0.22, "isotope": "17O", "quadrupole_coupling_size_MHz": 5.65, "highest_NQR_line_MHz": 1.68}}}, "structure": {"cell": {"a": 13.935, "b": 5.699, "c": 5.129, "beta": 110.62}, "sites": [["Zn", "4e", 0.25, 0.25, 0], ["Np", "2a", 0, 0, 0], ["P", "4i", 0.3649, 0, 0.614], ["O", "4i", 0.1172, 0, 0.9131], ["O", "4i", 0.2861, 0, 0.7635], ["O", "4i", 0.3099, 0, 0.2961], ["O", "8j", 0.0683, 0.2794, 0.3048]], "relaxed_in": "r²SCAN+U (U = 1 eV on Np)", "starting_structure": "a guess, made by putting other elements into another crystal's structure, and relaxing or resizing it with learned potentials"}, "ground_state": {"method": "r²SCAN+U", "program": "dft", "energy_above_hull_meV_per_atom": 0, "magnetic_order": "ferromagnetic", "kind_of_order_is_decided_in_this_method": false}, "notes_on_the_results": {"notes": ["In 10²¹ V/m², Vzz comes out as +82.7 (asymmetry 0.34) at Np. That isn't given as a value, since the f shell may be partly filled, and this calculation can't be relied on for which of its orbitals are filled.", "The remaining notes are on the crystal's structure and ground state.", "The crystal's relaxation began in space group C2 with 15 atoms in the primitive cell, and ended within 0.03 Å of the higher symmetry of space group C2/m.", "The magnetic order is undecided, since the lowest states are too close to rank with confidence.", "The gap depends on the order: in r²SCAN+U and on the same k-points, another state, with opposed spins and no net moment, has a gap that is 0.14 eV wider.", "The electrons with a U may settle in several states, and this is the lowest that a search found in this cell."]}, "run_times": {"this_property": ["r²SCAN+U single point with electric field gradients (15 atoms, 224 k-points, spin-polarised): 27 s on 16 vCPUs (AMD EPYC)."]}}